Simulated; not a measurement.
{"formula": "LaPdCuGa2", "space_group": "I-4m2", "property": "electric field gradients and quadrupole couplings", "method": {"name": "r²SCAN", "program": "our DFT code", "known_error": "In our tests on 74 crystals, 83 quadrupole couplings of various elements lay typically 10% from the measured ones, and within 25% four times in five, though small ones can be far off."}, "notes": ["The gradients are for atoms at rest. Vzz is the tensor's principal value of largest size. A coupling is the size of eQVzz/h, for the isotope's tabulated quadrupole moment Q (Stone, IAEA, INDC(NDS)-0833, 2021).", "The gradient at Pd is what is left of large parts that cancel. In our repeats of gradients over 0.3 × 10²¹ V/m² that passed our other checks, our DFT code's and VASP's sizes differed by over a quarter at 3 of 36 sites of Pd and 12 of 55 of Pt."], "caution": "Some of these results are doubtful; see the notes after them.", "values": {"sites": {"La": {"Vzz_1e21_V_per_m2": 0.25, "asymmetry": 0.0, "isotope": "139La", "quadrupole_coupling_size_MHz": 1.24, "highest_NQR_line_MHz": 0.267}, "Pd": {"Vzz_1e21_V_per_m2": 5.27, "asymmetry": 0.0, "isotope": "105Pd", "quadrupole_coupling_size_MHz": 84.1, "highest_NQR_line_MHz": 25.2}, "Cu": {"Vzz_1e21_V_per_m2": 0.79, "asymmetry": 0.0, "Vzz_axis": "along c", "isotope": "63Cu", "quadrupole_coupling_size_MHz": 4.19, "highest_NQR_line_MHz": 2.1}, "Ga": {"Vzz_1e21_V_per_m2": 2.14, "asymmetry": 0.21, "isotope": "69Ga", "quadrupole_coupling_size_MHz": 8.87, "highest_NQR_line_MHz": 4.47}}}, "structure": {"cell": {"a": 4.424, "c": 9.782}, "sites": [["La", "2a", 0, 0, 0], ["Pd", "2c", 0, 0.5, 0.25], ["Cu", "2d", 0, 0.5, 0.75], ["Ga", "4e", 0, 0, 0.37]], "relaxed_in": "r²SCAN", "starting_structure": "a calculated one from the Alexandria database"}, "ground_state": {"method": "r²SCAN", "program": "our DFT code", "energy_above_hull_meV_per_atom": 46, "magnetic_order": "none"}, "notes_on_the_results": {"notes": ["By Löwdin's projections, Cu's d orbitals hold 9.70 electrons, and dxy + dx²−y² − (dxz + dyz)/2 − dz² is 0.00, with z along the axis of Vzz. These counts move charge from anions to cations, so they compare only between sites with like neighbours, and to about 0.03 electron. A positive imbalance makes Vzz more positive, but uneven p orbitals, which aren't counted, often outweigh it.", "At La, Pd and Ga, a coarser mesh of k-points may change the gradient by up to a quarter, or by 0.04 × 10²¹ V/m² where it is small."]}, "run_times": {"this_property": ["Our DFT code, r²SCAN single point with electric field gradients, 2 runs (5 atoms): 24 s (2,025 k-points) and 45 s (4,500 k-points) on 4 vCPUs (Intel Xeon).", "Our DFT code, r²SCAN single point (5 atoms, 972 k-points): 18 s on 4 vCPUs (Intel Xeon).", "Together these used 5.8 vCPU-minutes."]}}